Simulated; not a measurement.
{"formula": "Sc6Ge2P3Se", "space_group": "C2/m", "property": "electric field gradients and quadrupole couplings", "method": {"name": "r²SCAN", "program": "dft", "known_error": "In our tests on 74 crystals, 83 quadrupole couplings of various elements lay typically 10% from the measured ones, and within 25% four times in five, though small ones can be far off."}, "notes": ["The gradients are for atoms at rest. Vzz is the tensor's principal value of largest size. A coupling is the size of eQVzz/h, for the isotope's tabulated quadrupole moment Q (Stone, IAEA, INDC(NDS)-0833, 2021). A site's number counts its element's sites in the structure's order."], "structure": {"cell": {"a": 16.755, "b": 3.738, "c": 7.8, "beta": 103.99}, "sites": [["Sc", "4i", 0.1641, 0, 0.094], ["Sc", "4i", 0.1701, 0, 0.5771], ["Sc", "4i", 0.4995, 0, 0.7617], ["Ge", "4i", 0.3327, 0, 0.1654], ["P", "2a", 0, 0, 0], ["P", "4i", 0.3355, 0, 0.6646], ["Se", "2c", 0, 0, 0.5]], "relaxed_in": "r²SCAN", "starting_structure": "a calculated one from the Alexandria database"}, "values": {"sites": {"Sc1": {"Vzz_1e21_V_per_m2": 0.23, "asymmetry": 0.22, "Vzz_axis": "along b", "isotope": "45Sc", "quadrupole_coupling_size_MHz": 1.21, "highest_NQR_line_MHz": 0.257}, "Sc2": {"Vzz_1e21_V_per_m2": 1.85, "asymmetry": 0.18, "Vzz_axis": "along its bonds to P and Se", "isotope": "45Sc", "quadrupole_coupling_size_MHz": 9.82, "highest_NQR_line_MHz": 2.1}, "Sc3": {"Vzz_1e21_V_per_m2": -1.97, "asymmetry": 0.13, "Vzz_axis": "along its bonds to Ge and P", "isotope": "45Sc", "quadrupole_coupling_size_MHz": 10.5, "highest_NQR_line_MHz": 2.24}, "Ge": {"Vzz_1e21_V_per_m2": 9.6, "asymmetry": 0.33, "isotope": "73Ge", "quadrupole_coupling_size_MHz": 45.5, "highest_NQR_line_MHz": 7.52}, "P1": {"Vzz_1e21_V_per_m2": -0.33, "asymmetry": 0.41}, "P2": {"Vzz_1e21_V_per_m2": 0.49, "asymmetry": 0.28}, "Se": {"Vzz_1e21_V_per_m2": 2.14, "asymmetry": 0.17}}}, "ground_state": {"method": "r²SCAN", "program": "dft", "energy_above_hull_meV_per_atom": 70, "magnetic_order": "none"}, "notes_on_the_results": {"notes": ["At Sc1, a coarser mesh of k-points changes the gradient by 5%.", "At Ge, P1, P2 and Se, a coarser mesh of k-points may change the gradient by up to a quarter, or by 0.04 × 10²¹ V/m² where it is small."]}, "run_times": {"this_property": ["r²SCAN single point with electric field gradients, 2 runs (12 atoms): 13 s (450 k-points) and 21 s (864 k-points) on 16 vCPUs (Intel Xeon)."]}}